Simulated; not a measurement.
{"material": "amorphous Hf₀.₈Sr₀.₂O₁.₈ on 4H-SiC", "family": "amorphous insulators on GaN and silicon carbide", "design": {"channel": "4H-SiC", "host": "Hf", "guest": "Sr", "share": 0.2, "nitrogen": 0}, "what": "one periodic stack of amorphous Hf₀.₈Sr₀.₂O₁.₈ and 4H-SiC(0001), with two interfaces", "formula": "Hf28Sr7C120H24O75Si120", "method": "Quenched from the melt with the learned potential PET-MAD, and partly relaxed in r²SCAN with the channel's inner planes held. The barriers use this stack's line-up, HSE06 edges for the channel, and dielectric-dependent PBE0 edges for the vibrating glass. The channel is two mirrored halves, whose backs are capped with hydrogen and face each other across a gap.", "check_against_measurements": {"summary": "Barriers for holes were compared with 18 photoemission values from three groups, mostly of simple oxides on GaN. A change of insulator within one group's values was 0.63 eV off, against 1.03 eV for predicting no change, but among the metal oxides alone it was hardly better than predicting no change. Barriers for electrons failed the same check (1.6 eV off, no better than no change), and oxynitrides, the interface's own dipole and the other properties are unchecked.", "properties": {"barrier for holes": {"bar": "missed, with an error in a change of 0.63 eV, where 0.5 was allowed and predicting no change gives 1.03", "least_change_taken_as_resolved": "0.65 eV"}}, "failed": {"barrier for electrons": "an error in a change of 1.63 eV, against a bar of 0.50 and 1.60 for predicting no change"}}, "known_limit": "Against 12 measured cases on GaN and SiC, ten of this method's conduction edges were within about 0.8 eV, as often high as low. MgO's was about 3 eV too low, and that of an oxide of Al and Ti 1.5 eV too high. So a change in the barrier for electrons between insulators was no better than predicting none.", "caveats": ["By our own rule, a cell is partly crystallised if its cations' strongest Bragg peak is over half a perfect crystal's. Glassy ones have 0.15 to 0.4 of it, and some lie between.", "The hybrid's gaps of these glasses can miss those of real films by about 2 eV either way. Silica's is 9.9 eV against a measured 8.9 (Afanas'ev and Stesmans, 2000), and MgO's barriers on GaN are 2.3 eV for holes and 0.1 for electrons, against a measured 1.2 and 2.8 (Supardan and colleagues, 2019)."], "against_photoemission": "This very pair wasn't compared. In the check's HfO₂ on 4H-SiC, the insulator's conduction edge over the channel's valence edge is 0.23 eV above one group's measured value, and the barrier for holes is 0.57 eV above one group's measured value. This design may miss by another amount.", "quench_ps": 13.8, "partly_crystallised": false, "strongest_bragg_peak_of_the_cations": 0.315, "barriers_ev": {"electrons": 0.66, "holes": 2.54}, "r2scan_gap_at_one_k_point_ev": 1.904, "largest_force_left_ev_angstrom": 0.236, "structure_from_learned_potential": {"lattice_angstrom": [[9.228, 5.328, 0.0], [-9.228, 5.328, 0.0], [0.0, 0.0, 46.181]], "sites_fractional": [["Si", 0.9986, 0.5025, 0.5933], ["Si", 0.1644, 0.834, 0.5922], ["Si", 0.9937, 0.9999, 0.592], ["Si", 0.1682, 0.3402, 0.5945], ["Si", 0.3358, 0.6725, 0.5921], ["Si", 0.3211, 0.1612, 0.5948], ["Si", 0.4963, 0.5013, 0.5954], ["Si", 0.6643, 0.837, 0.5949], ["Si", 0.4961, 0.0015, 0.5939], ["Si", 0.6709, 0.3413, 0.5941], ["Si", 0.8273, 0.6698, 0.5916], ["Si", 0.8308, 0.1655, 0.5932], ["C", 0.1659, 0.6676, 0.5796], ["C", 0.3308, 0.0014, 0.5797], ["C", 0.1625, 0.1702, 0.5801], ["C", 0.3336, 0.5036, 0.5798], ["C", 0.5004, 0.8384, 0.5794], ["C", 0.4956, 0.3322, 0.5822], ["C", 0.66, 0.6682, 0.5801], ["C", 0.8286, 0.9997, 0.579], ["C", 0.6645, 0.1694, 0.5807], ["C", 0.8341, 0.5048, 0.5789], ["C", 0.9981, 0.8343, 0.579], ["C", 0.9986, 0.3349, 0.5806], ["Si", 0.1664, 0.6666, 0.5387], ["Si", 0.3333, 0.0006, 0.5389], ["Si", 0.1662, 0.1678, 0.5392], ["Si", 0.3338, 0.5005, 0.5391], ["Si", 0.5006, 0.8344, 0.5389], ["Si", 0.4989, 0.333, 0.54], ["Si", 0.6647, 0.6668, 0.5392], ["Si", 0.8321, 0.9996, 0.5387], ["Si", 0.666, 0.167, 0.5394], ["Si", 0.8335, 0.5006, 0.5386], ["Si", 0.9998, 0.8333, 0.5385], ["Si", 0.9999, 0.3334, 0.5393], ["C", 0.1667, 0.5, 0.5254], ["C", 0.3333, 0.8333, 0.5254], ["C", 0.1667, 1.0, 0.5254], ["C", 0.3333, 0.3333, 0.5254], ["C", 0.5, 0.6667, 0.5254], ["C", 0.5, 0.1667, 0.5254], ["C", 0.6667, 0.5, 0.5254], ["C", 0.8333, 0.8333, 0.5254], ["C", 0.6667, 1.0, 0.5254], ["C", 0.8333, 0.3333, 0.5254], ["C", 0.0, 0.6667, 0.5254], ["C", 0.0, 0.1667, 0.5254], ["Si", 0.1667, 0.5, 0.4844], ["Si", 0.3333, 0.8333, 0.4844], ["Si", 0.1667, 1.0, 0.4844], ["Si", 0.3333, 0.3333, 0.4844], ["Si", 0.5, 0.6667, 0.4844], ["Si", 0.5, 0.1667, 0.4844], ["Si", 0.6667, 0.5, 0.4844], ["Si", 0.8333, 0.8333, 0.4844], ["Si", 0.6667, 1.0, 0.4844], ["Si", 0.8333, 0.3333, 0.4844], ["Si", 0.0, 0.6667, 0.4844], ["Si", 0.0, 0.1667, 0.4844], ["C", 0.1667, 0.6667, 0.4707], ["C", 0.3333, 0.0, 0.4707], ["C", 0.1667, 0.1667, 0.4707], ["C", 0.3333, 0.5, 0.4707], ["C", 0.5, 0.8333, 0.4707], ["C", 0.5, 0.3333, 0.4707], ["C", 0.6667, 0.6667, 0.4707], ["C", 0.8333, 0.0, 0.4707], ["C", 0.6667, 0.1667, 0.4707], ["C", 0.8333, 0.5, 0.4707], ["C", 0.0, 0.8333, 0.4707], ["C", 0.0, 0.3333, 0.4707], ["Si", 0.1667, 0.6667, 0.4298], ["Si", 0.3333, 0.0, 0.4298], ["Si", 0.1667, 0.1667, 0.4298], ["Si", 0.3333, 0.5, 0.4298], ["Si", 0.5, 0.8333, 0.4298], ["Si", 0.5, 0.3333, 0.4298], ["Si", 0.6667, 0.6667, 0.4298], ["Si", 0.8333, 0.0, 0.4298], ["Si", 0.6667, 0.1667, 0.4298], ["Si", 0.8333, 0.5, 0.4298], ["Si", 0.0, 0.8333, 0.4298], ["Si", 0.0, 0.3333, 0.4298], ["C", 1.0, 0.5, 0.4163], ["C", 0.1667, 0.8333, 0.4163], ["C", 0.0, 0.0, 0.4163], ["C", 0.1667, 0.3333, 0.4163], ["C", 0.3333, 0.6667, 0.4163], ["C", 0.3333, 0.1667, 0.4163], ["C", 0.5, 0.5, 0.4163], ["C", 0.6667, 0.8333, 0.4163], ["C", 0.5, 1.0, 0.4163], ["C", 0.6667, 0.3333, 0.4163], ["C", 0.8333, 0.6667, 0.4163], ["C", 0.8333, 0.1667, 0.4163], ["Si", 1.0, 0.5, 0.3753], ["Si", 0.1667, 0.8333, 0.3753], ["Si", 0.0, 0.0, 0.3753], ["Si", 0.1667, 0.3333, 0.3753], ["Si", 0.3333, 0.6667, 0.3753], ["Si", 0.3333, 0.1667, 0.3753], ["Si", 0.5, 0.5, 0.3753], ["Si", 0.6667, 0.8333, 0.3753], ["Si", 0.5, 1.0, 0.3753], ["Si", 0.6667, 0.3333, 0.3753], ["Si", 0.8333, 0.6667, 0.3753], ["Si", 0.8333, 0.1667, 0.3753], ["C", 0.1667, 0.6667, 0.3617], ["C", 0.3333, 0.0, 0.3617], ["C", 0.1667, 0.1667, 0.3617], ["C", 0.3333, 0.5, 0.3617], ["C", 0.5, 0.8333, 0.3617], ["C", 0.5, 0.3333, 0.3617], ["C", 0.6667, 0.6667, 0.3617], ["C", 0.8333, 0.0, 0.3617], ["C", 0.6667, 0.1667, 0.3617], ["C", 0.8333, 0.5, 0.3617], ["C", 0.0, 0.8333, 0.3617], ["C", 0.0, 0.3333, 0.3617], ["H", 0.1667, 0.6667, 0.3385], ["H", 0.3333, 0.0, 0.3385], ["H", 0.1667, 0.1667, 0.3385], ["H", 0.3333, 0.5, 0.3385], ["H", 0.5, 0.8333, 0.3385], ["H", 0.5, 0.3333, 0.3385], ["H", 0.6667, 0.6667, 0.3385], ["H", 0.8333, 0.0, 0.3385], ["H", 0.6667, 0.1667, 0.3385], ["H", 0.8333, 0.5, 0.3385], ["H", 0.0, 0.8333, 0.3385], ["H", 0.0, 0.3333, 0.3385], ["Si", 0.0009, 0.502, 0.0008], ["Si", 0.1661, 0.8377, 0.0004], ["Si", 0.9997, 0.0041, 0.0003], ["Si", 0.1654, 0.3335, 0.9981], ["Si", 0.3352, 0.6664, 0.0077], ["Si", 0.3361, 0.1664, 0.9986], ["Si", 0.5036, 0.4973, 0.0002], ["Si", 0.6661, 0.8242, 0.9987], ["Si", 0.5092, 0.0014, 0.9992], ["Si", 0.666, 0.3352, 0.0005], ["Si", 0.8374, 0.67, 0.0017], ["Si", 0.834, 0.1752, 0.9974], ["C", 0.1681, 0.669, 0.0134], ["C", 0.3379, 0.9994, 0.0128], ["C", 0.1687, 0.1688, 0.0131], ["C", 0.3352, 0.4991, 0.0133], ["C", 0.5034, 0.8321, 0.0137], ["C", 0.4998, 0.3321, 0.0142], ["C", 0.6679, 0.6643, 0.0146], ["C", 0.829, 0.0019, 0.0115], ["C", 0.6692, 0.1699, 0.0135], ["C", 0.8351, 0.5017, 0.0143], ["C", 0.0016, 0.8374, 0.0148], ["C", 0.0007, 0.3351, 0.0131], ["Si", 0.1663, 0.6672, 0.0553], ["Si", 0.3343, 0.0008, 0.0539], ["Si", 0.1669, 0.1669, 0.0539], ["Si", 0.3336, 0.4989, 0.055], ["Si", 0.5015, 0.8338, 0.0552], ["Si", 0.5, 0.3328, 0.0545], ["Si", 0.6672, 0.6664, 0.0548], ["Si", 0.8324, 0.0008, 0.0535], ["Si", 0.6673, 0.1675, 0.0542], ["Si", 0.833, 0.4997, 0.0548], ["Si", 0.0004, 0.8347, 0.0549], ["Si", 0.9992, 0.3324, 0.0541], ["C", 0.1667, 0.5, 0.068], ["C", 0.3333, 0.8333, 0.068], ["C", 0.1667, 1.0, 0.068], ["C", 0.3333, 0.3333, 0.068], ["C", 0.5, 0.6667, 0.068], ["C", 0.5, 0.1667, 0.068], ["C", 0.6667, 0.5, 0.068], ["C", 0.8333, 0.8333, 0.068], ["C", 0.6667, 1.0, 0.068], ["C", 0.8333, 0.3333, 0.068], ["C", 0.0, 0.6667, 0.068], ["C", 0.0, 0.1667, 0.068], ["Si", 0.1667, 0.5, 0.109], ["Si", 0.3333, 0.8333, 0.109], ["Si", 0.1667, 1.0, 0.109], ["Si", 0.3333, 0.3333, 0.109], ["Si", 0.5, 0.6667, 0.109], ["Si", 0.5, 0.1667, 0.109], ["Si", 0.6667, 0.5, 0.109], ["Si", 0.8333, 0.8333, 0.109], ["Si", 0.6667, 1.0, 0.109], ["Si", 0.8333, 0.3333, 0.109], ["Si", 0.0, 0.6667, 0.109], ["Si", 0.0, 0.1667, 0.109], ["C", 0.1667, 0.6667, 0.1227], ["C", 0.3333, 0.0, 0.1227], ["C", 0.1667, 0.1667, 0.1227], ["C", 0.3333, 0.5, 0.1227], ["C", 0.5, 0.8333, 0.1227], ["C", 0.5, 0.3333, 0.1227], ["C", 0.6667, 0.6667, 0.1227], ["C", 0.8333, 0.0, 0.1227], ["C", 0.6667, 0.1667, 0.1227], ["C", 0.8333, 0.5, 0.1227], ["C", 0.0, 0.8333, 0.1227], ["C", 0.0, 0.3333, 0.1227], ["Si", 0.1667, 0.6667, 0.1636], ["Si", 0.3333, 0.0, 0.1636], ["Si", 0.1667, 0.1667, 0.1636], ["Si", 0.3333, 0.5, 0.1636], ["Si", 0.5, 0.8333, 0.1636], ["Si", 0.5, 0.3333, 0.1636], ["Si", 0.6667, 0.6667, 0.1636], ["Si", 0.8333, 0.0, 0.1636], ["Si", 0.6667, 0.1667, 0.1636], ["Si", 0.8333, 0.5, 0.1636], ["Si", 0.0, 0.8333, 0.1636], ["Si", 0.0, 0.3333, 0.1636], ["C", 1.0, 0.5, 0.1771], ["C", 0.1667, 0.8333, 0.1771], ["C", 0.0, 0.0, 0.1771], ["C", 0.1667, 0.3333, 0.1771], ["C", 0.3333, 0.6667, 0.1771], ["C", 0.3333, 0.1667, 0.1771], ["C", 0.5, 0.5, 0.1771], ["C", 0.6667, 0.8333, 0.1771], ["C", 0.5, 1.0, 0.1771], ["C", 0.6667, 0.3333, 0.1771], ["C", 0.8333, 0.6667, 0.1771], ["C", 0.8333, 0.1667, 0.1771], ["Si", 1.0, 0.5, 0.2181], ["Si", 0.1667, 0.8333, 0.2181], ["Si", 0.0, 0.0, 0.2181], ["Si", 0.1667, 0.3333, 0.2181], ["Si", 0.3333, 0.6667, 0.2181], ["Si", 0.3333, 0.1667, 0.2181], ["Si", 0.5, 0.5, 0.2181], ["Si", 0.6667, 0.8333, 0.2181], ["Si", 0.5, 1.0, 0.2181], ["Si", 0.6667, 0.3333, 0.2181], ["Si", 0.8333, 0.6667, 0.2181], ["Si", 0.8333, 0.1667, 0.2181], ["C", 0.1667, 0.6667, 0.2317], ["C", 0.3333, 0.0, 0.2317], ["C", 0.1667, 0.1667, 0.2317], ["C", 0.3333, 0.5, 0.2317], ["C", 0.5, 0.8333, 0.2317], ["C", 0.5, 0.3333, 0.2317], ["C", 0.6667, 0.6667, 0.2317], ["C", 0.8333, 0.0, 0.2317], ["C", 0.6667, 0.1667, 0.2317], ["C", 0.8333, 0.5, 0.2317], ["C", 0.0, 0.8333, 0.2317], ["C", 0.0, 0.3333, 0.2317], ["H", 0.1667, 0.6667, 0.2549], ["H", 0.3333, 0.0, 0.2549], ["H", 0.1667, 0.1667, 0.2549], ["H", 0.3333, 0.5, 0.2549], ["H", 0.5, 0.8333, 0.2549], ["H", 0.5, 0.3333, 0.2549], ["H", 0.6667, 0.6667, 0.2549], ["H", 0.8333, 0.0, 0.2549], ["H", 0.6667, 0.1667, 0.2549], ["H", 0.8333, 0.5, 0.2549], ["H", 0.0, 0.8333, 0.2549], ["H", 0.0, 0.3333, 0.2549], ["Sr", 0.9632, 0.3525, 0.7619], ["Hf", 0.4837, 0.6611, 0.8735], ["O", 0.4942, 0.8439, 0.8955], ["O", 0.7809, 0.5263, 0.9167], ["O", 0.6529, 0.79, 0.964], ["O", 0.3837, 0.0417, 0.8855], ["O", 0.483, 0.9446, 0.7909], ["O", 0.4826, 0.4988, 0.6314], ["O", 0.9906, 0.9997, 0.9651], ["O", 0.3549, 0.8868, 0.734], ["O", 0.8208, 0.8101, 0.9167], ["Hf", 0.5147, 0.9879, 0.8646], ["O", 0.5947, 0.4327, 0.7969], ["Hf", 0.3623, 0.5207, 0.7247], ["O", 0.2585, 0.8992, 0.8386], ["O", 0.1168, 0.0082, 0.7356], ["Hf", 0.9424, 0.919, 0.7671], ["O", 0.7418, 0.4731, 0.6861], ["O", 0.5612, 0.8391, 0.8423], ["O", 0.7307, 0.9543, 0.694], ["O", 0.3454, 0.1642, 0.9641], ["O", 0.7586, 0.8585, 0.79], ["Hf", 0.057, 0.7336, 0.8164], ["O", 0.7532, 0.4192, 0.8559], ["O", 0.9497, 0.102, 0.7565], ["O", 0.3792, 0.1528, 0.7674], ["O", 0.3454, 0.6857, 0.6278], ["Hf", 0.5613, 0.3681, 0.837], ["O", 0.0485, 0.0781, 0.6825], ["O", 0.0693, 0.9979, 0.8041], ["Hf", 0.0712, 0.1822, 0.7193], ["O", 0.002, 0.2847, 0.8351], ["O", 0.2197, 0.6187, 0.675], ["O", 0.9332, 0.41, 0.8984], ["O", 0.0318, 0.5602, 0.8474], ["O", 0.1838, 0.3661, 0.6298], ["O", 0.7082, 0.1988, 0.6762], ["O", 0.8922, 0.6933, 0.7911], ["O", 0.9996, 0.5141, 0.9654], ["Sr", 0.4932, 0.2783, 0.6596], ["Hf", 0.5672, 0.8199, 0.799], ["O", 0.81, 0.6674, 0.6267], ["O", 0.9781, 0.7765, 0.8547], ["Sr", 0.9923, 0.3193, 0.6636], ["O", 0.1695, 0.8355, 0.6278], ["Hf", 0.572, 0.925, 0.7219], ["O", 0.2476, 0.3799, 0.6908], ["O", 0.6621, 0.8498, 0.6302], ["O", 0.5429, 0.1519, 0.8332], ["O", 0.3619, 0.6491, 0.8015], ["Hf", 0.7341, 0.571, 0.7628], ["Hf", 0.0049, 0.8613, 0.9388], ["O", 0.4885, 0.6281, 0.6907], ["Hf", 0.6978, 0.2898, 0.7128], ["Hf", 0.3118, 0.0417, 0.7249], ["O", 0.7164, 0.1254, 0.8788], ["Hf", 0.1682, 0.953, 0.8764], ["O", 0.5045, 0.5752, 0.9099], ["O", 0.5423, 0.528, 0.8524], ["O", 0.984, 0.7607, 0.6711], ["O", 0.283, 0.5472, 0.8623], ["Hf", 0.3805, 0.3362, 0.7778], ["O", 0.8355, 0.2054, 0.9614], ["O", 0.6956, 0.3701, 0.6287], ["Hf", 0.6683, 0.6264, 0.9371], ["O", 0.9618, 0.2858, 0.7144], ["Sr", 0.7551, 0.7463, 0.6872], ["O", 0.5163, 0.5069, 0.7514], ["Sr", 0.3565, 0.9738, 0.9355], ["O", 0.8167, 0.7492, 0.7391], ["O", 0.9957, 0.5067, 0.6292], ["O", 0.6593, 0.1183, 0.7379], ["O", 0.489, 0.9909, 0.63], ["O", 0.6764, 0.3446, 0.9651], ["Hf", 0.8605, 0.3102, 0.8615], ["O", 0.4989, 0.7616, 0.752], ["O", 0.2508, 0.3142, 0.7443], ["O", 0.1483, 0.8327, 0.9654], ["O", 0.1566, 0.0273, 0.9163], ["O", 0.0821, 0.7648, 0.905], ["Hf", 0.2994, 0.8127, 0.6587], ["O", 0.9829, 0.985, 0.6266], ["Hf", 0.3404, 0.5302, 0.6574], ["Sr", 0.7159, 0.9777, 0.9297], ["O", 0.223, 0.3611, 0.8019], ["O", 0.7903, 0.4361, 0.7471], ["O", 0.1395, 0.1173, 0.8646], ["O", 0.5362, 0.9914, 0.9652], ["O", 0.8244, 0.1528, 0.6284], ["Hf", 0.6655, 0.0093, 0.6563], ["O", 0.0977, 0.5836, 0.794], ["O", 0.2895, 0.1348, 0.6298], ["O", 0.202, 0.8534, 0.7838], ["O", 0.8435, 0.6806, 0.9663], ["O", 0.2134, 0.5604, 0.7417], ["Hf", 0.1233, 0.1719, 0.826], ["O", 0.1699, 0.3462, 0.964], ["O", 0.2734, 0.9764, 0.6819], ["O", 0.4877, 0.2279, 0.7117], ["Hf", 0.181, 0.5055, 0.8252], ["Hf", 0.1062, 0.9697, 0.6564], ["Hf", 0.8442, 0.3868, 0.9409], ["O", 0.4793, 0.9009, 0.6823], ["Hf", 0.9245, 0.6078, 0.8822], ["O", 0.3462, 0.2255, 0.8204], ["Sr", 0.2963, 0.3026, 0.93], ["Hf", 0.2886, 0.7322, 0.7669], ["O", 0.5097, 0.4911, 0.9652], ["Hf", 0.8691, 0.562, 0.6521], ["Hf", 0.3693, 0.0381, 0.8041]]}, "structure_after_r2scan": {"lattice_angstrom": [[9.228, 5.328, 0.0], [-9.228, 5.328, 0.0], [0.0, 0.0, 46.181]], "sites_fractional": [["Si", 0.9985, 0.4994, 0.5931], ["Si", 0.1666, 0.8332, 0.591], ["Si", 0.9941, 0.9982, 0.5921], ["Si", 0.1689, 0.3384, 0.5943], ["Si", 0.3328, 0.6713, 0.5929], ["Si", 0.3217, 0.1595, 0.5939], ["Si", 0.4976, 0.5017, 0.595], ["Si", 0.664, 0.8358, 0.5945], ["Si", 0.4984, 0.0048, 0.5927], ["Si", 0.6691, 0.3376, 0.5936], ["Si", 0.8297, 0.6689, 0.5928], ["Si", 0.8303, 0.1638, 0.5927], ["C", 0.1647, 0.6653, 0.5794], ["C", 0.3312, 0.0011, 0.5788], ["C", 0.1623, 0.1685, 0.58], ["C", 0.3341, 0.5039, 0.5801], ["C", 0.4988, 0.8365, 0.5799], ["C", 0.4953, 0.3314, 0.582], ["C", 0.6629, 0.6677, 0.5806], ["C", 0.8294, 0.9983, 0.579], ["C", 0.6668, 0.1704, 0.5795], ["C", 0.8338, 0.5034, 0.5794], ["C", 0.9984, 0.8329, 0.5792], ["C", 0.9992, 0.3331, 0.5806], ["Si", 0.1662, 0.666, 0.5386], ["Si", 0.3334, 0.0006, 0.5385], ["Si", 0.1659, 0.1673, 0.5391], ["Si", 0.3338, 0.5008, 0.5392], ["Si", 0.5, 0.8338, 0.5391], ["Si", 0.4988, 0.3326, 0.5398], ["Si", 0.6655, 0.6668, 0.5393], ["Si", 0.8322, 0.9993, 0.5387], ["Si", 0.6667, 0.1674, 0.5389], ["Si", 0.8336, 0.5006, 0.5388], ["Si", 0.9994, 0.8328, 0.5386], ["Si", 0.9999, 0.333, 0.5393], ["C", 0.1667, 0.5, 0.5254], ["C", 0.3333, 0.8333, 0.5254], ["C", 0.1667, 1.0, 0.5254], ["C", 0.3333, 0.3333, 0.5254], ["C", 0.5, 0.6667, 0.5254], ["C", 0.5, 0.1667, 0.5254], ["C", 0.6667, 0.5, 0.5254], ["C", 0.8333, 0.8333, 0.5254], ["C", 0.6667, 1.0, 0.5254], ["C", 0.8333, 0.3333, 0.5254], ["C", 0.0, 0.6667, 0.5254], ["C", 0.0, 0.1667, 0.5254], ["Si", 0.1667, 0.5, 0.4844], ["Si", 0.3333, 0.8333, 0.4844], ["Si", 0.1667, 1.0, 0.4844], ["Si", 0.3333, 0.3333, 0.4844], ["Si", 0.5, 0.6667, 0.4844], ["Si", 0.5, 0.1667, 0.4844], ["Si", 0.6667, 0.5, 0.4844], ["Si", 0.8333, 0.8333, 0.4844], ["Si", 0.6667, 1.0, 0.4844], ["Si", 0.8333, 0.3333, 0.4844], ["Si", 0.0, 0.6667, 0.4844], ["Si", 0.0, 0.1667, 0.4844], ["C", 0.1667, 0.6667, 0.4707], ["C", 0.3333, 0.0, 0.4707], ["C", 0.1667, 0.1667, 0.4707], ["C", 0.3333, 0.5, 0.4707], ["C", 0.5, 0.8333, 0.4707], ["C", 0.5, 0.3333, 0.4707], ["C", 0.6667, 0.6667, 0.4707], ["C", 0.8333, 0.0, 0.4707], ["C", 0.6667, 0.1667, 0.4707], ["C", 0.8333, 0.5, 0.4707], ["C", 0.0, 0.8333, 0.4707], ["C", 0.0, 0.3333, 0.4707], ["Si", 0.1667, 0.6667, 0.4298], ["Si", 0.3333, 0.0, 0.4298], ["Si", 0.1667, 0.1667, 0.4298], ["Si", 0.3333, 0.5, 0.4298], ["Si", 0.5, 0.8333, 0.4298], ["Si", 0.5, 0.3333, 0.4298], ["Si", 0.6667, 0.6667, 0.4298], ["Si", 0.8333, 0.0, 0.4298], ["Si", 0.6667, 0.1667, 0.4298], ["Si", 0.8333, 0.5, 0.4298], ["Si", 0.0, 0.8333, 0.4298], ["Si", 0.0, 0.3333, 0.4298], ["C", 1.0, 0.5, 0.4163], ["C", 0.1667, 0.8333, 0.4163], ["C", 0.0, 0.0, 0.4163], ["C", 0.1667, 0.3333, 0.4163], ["C", 0.3333, 0.6667, 0.4163], ["C", 0.3333, 0.1667, 0.4163], ["C", 0.5, 0.5, 0.4163], ["C", 0.6667, 0.8333, 0.4163], ["C", 0.5, 1.0, 0.4163], ["C", 0.6667, 0.3333, 0.4163], ["C", 0.8333, 0.6667, 0.4163], ["C", 0.8333, 0.1667, 0.4163], ["Si", 1.0, 0.5, 0.3753], ["Si", 0.1667, 0.8333, 0.3753], ["Si", 0.0, 0.0, 0.3753], ["Si", 0.1667, 0.3333, 0.3753], ["Si", 0.3333, 0.6667, 0.3753], ["Si", 0.3333, 0.1667, 0.3753], ["Si", 0.5, 0.5, 0.3753], ["Si", 0.6667, 0.8333, 0.3753], ["Si", 0.5, 1.0, 0.3753], ["Si", 0.6667, 0.3333, 0.3753], ["Si", 0.8333, 0.6667, 0.3753], ["Si", 0.8333, 0.1667, 0.3753], ["C", 0.1667, 0.6667, 0.3617], ["C", 0.3333, 0.0, 0.3617], ["C", 0.1667, 0.1667, 0.3617], ["C", 0.3333, 0.5, 0.3617], ["C", 0.5, 0.8333, 0.3617], ["C", 0.5, 0.3333, 0.3617], ["C", 0.6667, 0.6667, 0.3617], ["C", 0.8333, 0.0, 0.3617], ["C", 0.6667, 0.1667, 0.3617], ["C", 0.8333, 0.5, 0.3617], ["C", 0.0, 0.8333, 0.3617], ["C", 0.0, 0.3333, 0.3617], ["H", 0.1667, 0.6667, 0.3385], ["H", 0.3333, 0.0, 0.3385], ["H", 0.1667, 0.1667, 0.3385], ["H", 0.3333, 0.5, 0.3385], ["H", 0.5, 0.8333, 0.3385], ["H", 0.5, 0.3333, 0.3385], ["H", 0.6667, 0.6667, 0.3385], ["H", 0.8333, 0.0, 0.3385], ["H", 0.6667, 0.1667, 0.3385], ["H", 0.8333, 0.5, 0.3385], ["H", 0.0, 0.8333, 0.3385], ["H", 0.0, 0.3333, 0.3385], ["Si", 0.0011, 0.4996, 0.0011], ["Si", 0.1679, 0.8357, 0.0003], ["Si", 0.0003, 0.001, 0.9994], ["Si", 0.1653, 0.332, 0.9982], ["Si", 0.3352, 0.6647, 0.0075], ["Si", 0.3362, 0.1659, 0.9989], ["Si", 0.5032, 0.4957, 0.0004], ["Si", 0.6655, 0.8209, 0.9984], ["Si", 0.5103, 0.9986, 0.9994], ["Si", 0.666, 0.3323, 0.0007], ["Si", 0.8374, 0.6663, 0.0016], ["Si", 0.8343, 0.1719, 0.998], ["C", 0.1682, 0.6673, 0.0135], ["C", 0.3388, 0.9985, 0.0126], ["C", 0.1677, 0.1663, 0.0128], ["C", 0.3349, 0.4975, 0.0133], ["C", 0.5036, 0.8296, 0.0138], ["C", 0.5002, 0.3307, 0.0142], ["C", 0.6687, 0.6623, 0.0144], ["C", 0.83, 0.9991, 0.0111], ["C", 0.6693, 0.1675, 0.0137], ["C", 0.835, 0.4992, 0.0143], ["C", 0.002, 0.8351, 0.0142], ["C", 0.001, 0.3331, 0.0134], ["Si", 0.1664, 0.6668, 0.0553], ["Si", 0.3345, 0.0005, 0.0538], ["Si", 0.1665, 0.1663, 0.0537], ["Si", 0.3335, 0.4988, 0.055], ["Si", 0.5013, 0.8332, 0.0552], ["Si", 0.5002, 0.3327, 0.0546], ["Si", 0.6673, 0.6659, 0.0547], ["Si", 0.8326, 0.0001, 0.0534], ["Si", 0.6672, 0.1671, 0.0543], ["Si", 0.8329, 0.4992, 0.0548], ["Si", 0.0005, 0.8344, 0.0546], ["Si", 0.9992, 0.3321, 0.0541], ["C", 0.1667, 0.5, 0.068], ["C", 0.3333, 0.8333, 0.068], ["C", 0.1667, 1.0, 0.068], ["C", 0.3333, 0.3333, 0.068], ["C", 0.5, 0.6667, 0.068], ["C", 0.5, 0.1667, 0.068], ["C", 0.6667, 0.5, 0.068], ["C", 0.8333, 0.8333, 0.068], ["C", 0.6667, 1.0, 0.068], ["C", 0.8333, 0.3333, 0.068], ["C", 0.0, 0.6667, 0.068], ["C", 0.0, 0.1667, 0.068], ["Si", 0.1667, 0.5, 0.109], ["Si", 0.3333, 0.8333, 0.109], ["Si", 0.1667, 1.0, 0.109], ["Si", 0.3333, 0.3333, 0.109], ["Si", 0.5, 0.6667, 0.109], ["Si", 0.5, 0.1667, 0.109], ["Si", 0.6667, 0.5, 0.109], ["Si", 0.8333, 0.8333, 0.109], ["Si", 0.6667, 1.0, 0.109], ["Si", 0.8333, 0.3333, 0.109], ["Si", 0.0, 0.6667, 0.109], ["Si", 0.0, 0.1667, 0.109], ["C", 0.1667, 0.6667, 0.1227], ["C", 0.3333, 0.0, 0.1227], ["C", 0.1667, 0.1667, 0.1227], ["C", 0.3333, 0.5, 0.1227], ["C", 0.5, 0.8333, 0.1227], ["C", 0.5, 0.3333, 0.1227], ["C", 0.6667, 0.6667, 0.1227], ["C", 0.8333, 0.0, 0.1227], ["C", 0.6667, 0.1667, 0.1227], ["C", 0.8333, 0.5, 0.1227], ["C", 0.0, 0.8333, 0.1227], ["C", 0.0, 0.3333, 0.1227], ["Si", 0.1667, 0.6667, 0.1636], ["Si", 0.3333, 0.0, 0.1636], ["Si", 0.1667, 0.1667, 0.1636], ["Si", 0.3333, 0.5, 0.1636], ["Si", 0.5, 0.8333, 0.1636], ["Si", 0.5, 0.3333, 0.1636], ["Si", 0.6667, 0.6667, 0.1636], ["Si", 0.8333, 0.0, 0.1636], ["Si", 0.6667, 0.1667, 0.1636], ["Si", 0.8333, 0.5, 0.1636], ["Si", 0.0, 0.8333, 0.1636], ["Si", 0.0, 0.3333, 0.1636], ["C", 1.0, 0.5, 0.1771], ["C", 0.1667, 0.8333, 0.1771], ["C", 0.0, 0.0, 0.1771], ["C", 0.1667, 0.3333, 0.1771], ["C", 0.3333, 0.6667, 0.1771], ["C", 0.3333, 0.1667, 0.1771], ["C", 0.5, 0.5, 0.1771], ["C", 0.6667, 0.8333, 0.1771], ["C", 0.5, 1.0, 0.1771], ["C", 0.6667, 0.3333, 0.1771], ["C", 0.8333, 0.6667, 0.1771], ["C", 0.8333, 0.1667, 0.1771], ["Si", 1.0, 0.5, 0.2181], ["Si", 0.1667, 0.8333, 0.2181], ["Si", 0.0, 0.0, 0.2181], ["Si", 0.1667, 0.3333, 0.2181], ["Si", 0.3333, 0.6667, 0.2181], ["Si", 0.3333, 0.1667, 0.2181], ["Si", 0.5, 0.5, 0.2181], ["Si", 0.6667, 0.8333, 0.2181], ["Si", 0.5, 1.0, 0.2181], ["Si", 0.6667, 0.3333, 0.2181], ["Si", 0.8333, 0.6667, 0.2181], ["Si", 0.8333, 0.1667, 0.2181], ["C", 0.1667, 0.6667, 0.2317], ["C", 0.3333, 0.0, 0.2317], ["C", 0.1667, 0.1667, 0.2317], ["C", 0.3333, 0.5, 0.2317], ["C", 0.5, 0.8333, 0.2317], ["C", 0.5, 0.3333, 0.2317], ["C", 0.6667, 0.6667, 0.2317], ["C", 0.8333, 0.0, 0.2317], ["C", 0.6667, 0.1667, 0.2317], ["C", 0.8333, 0.5, 0.2317], ["C", 0.0, 0.8333, 0.2317], ["C", 0.0, 0.3333, 0.2317], ["H", 0.1667, 0.6667, 0.2549], ["H", 0.3333, 0.0, 0.2549], ["H", 0.1667, 0.1667, 0.2549], ["H", 0.3333, 0.5, 0.2549], ["H", 0.5, 0.8333, 0.2549], ["H", 0.5, 0.3333, 0.2549], ["H", 0.6667, 0.6667, 0.2549], ["H", 0.8333, 0.0, 0.2549], ["H", 0.6667, 0.1667, 0.2549], ["H", 0.8333, 0.5, 0.2549], ["H", 0.0, 0.8333, 0.2549], ["H", 0.0, 0.3333, 0.2549], ["Sr", 0.9682, 0.3219, 0.7603], ["Hf", 0.4997, 0.6351, 0.8716], ["O", 0.5285, 0.8184, 0.8942], ["O", 0.7762, 0.5081, 0.9163], ["O", 0.6532, 0.7833, 0.9638], ["O", 0.3824, 0.9855, 0.8848], ["O", 0.4793, 0.9108, 0.7873], ["O", 0.4878, 0.5025, 0.631], ["O", 0.9915, 0.9915, 0.964], ["O", 0.3112, 0.8138, 0.7286], ["O", 0.821, 0.797, 0.9165], ["Hf", 0.5355, 0.9596, 0.8645], ["O", 0.603, 0.3997, 0.7958], ["Hf", 0.3678, 0.4913, 0.7247], ["O", 0.2457, 0.8648, 0.837], ["O", 0.1304, 0.9752, 0.7367], ["Hf", 0.9492, 0.8782, 0.7658], ["O", 0.7294, 0.4579, 0.6868], ["O", 0.5661, 0.8141, 0.8392], ["O", 0.7097, 0.9372, 0.6914], ["O", 0.3449, 0.1672, 0.9643], ["O", 0.7519, 0.8108, 0.7857], ["Hf", 0.0561, 0.6974, 0.8161], ["O", 0.7571, 0.3846, 0.855], ["O", 0.9496, 0.0596, 0.7558], ["O", 0.3859, 0.1201, 0.7673], ["O", 0.3276, 0.6758, 0.6289], ["Hf", 0.566, 0.3331, 0.8354], ["O", 0.0273, 0.0244, 0.6841], ["O", 0.0663, 0.9647, 0.8037], ["Hf", 0.0771, 0.1391, 0.7204], ["O", 0.0135, 0.2563, 0.8359], ["O", 0.1924, 0.567, 0.6766], ["O", 0.9342, 0.3903, 0.9], ["O", 0.0351, 0.5268, 0.8481], ["O", 0.1866, 0.3598, 0.6298], ["O", 0.7188, 0.1965, 0.6761], ["O", 0.8968, 0.66, 0.7891], ["O", 0.9999, 0.5097, 0.9655], ["Sr", 0.4811, 0.2876, 0.6596], ["Hf", 0.5662, 0.7873, 0.7953], ["O", 0.8196, 0.6647, 0.6286], ["O", 0.9732, 0.7408, 0.8539], ["Sr", 0.9921, 0.2934, 0.6643], ["O", 0.1765, 0.8353, 0.6265], ["Hf", 0.5288, 0.8561, 0.7139], ["O", 0.2859, 0.3644, 0.688], ["O", 0.6599, 0.8458, 0.6299], ["O", 0.5436, 0.1121, 0.8325], ["O", 0.365, 0.6175, 0.8007], ["Hf", 0.7378, 0.5413, 0.7605], ["Hf", 0.0082, 0.8497, 0.9385], ["O", 0.4868, 0.6387, 0.6933], ["Hf", 0.6705, 0.2626, 0.7115], ["Hf", 0.3305, 0.0129, 0.7243], ["O", 0.7316, 0.1063, 0.8789], ["Hf", 0.1697, 0.9155, 0.876], ["O", 0.508, 0.5436, 0.9082], ["O", 0.5543, 0.4971, 0.851], ["O", 0.0208, 0.7314, 0.6699], ["O", 0.2976, 0.5266, 0.8614], ["Hf", 0.3867, 0.3031, 0.7768], ["O", 0.837, 0.1995, 0.9619], ["O", 0.6889, 0.3625, 0.6286], ["Hf", 0.6687, 0.6153, 0.9372], ["O", 0.9815, 0.2509, 0.7144], ["Sr", 0.7791, 0.7617, 0.6828], ["O", 0.5217, 0.4791, 0.7512], ["Sr", 0.3684, 0.9911, 0.9367], ["O", 0.8278, 0.7165, 0.736], ["O", 0.9959, 0.4983, 0.6292], ["O", 0.5653, 0.053, 0.7277], ["O", 0.5011, 0.0148, 0.6278], ["O", 0.6759, 0.3391, 0.9652], ["Hf", 0.8788, 0.293, 0.862], ["O", 0.4857, 0.7226, 0.7503], ["O", 0.2571, 0.2823, 0.7438], ["O", 0.1559, 0.8313, 0.9651], ["O", 0.1627, 0.0077, 0.9151], ["O", 0.0722, 0.7376, 0.9053], ["Hf", 0.2379, 0.7585, 0.662], ["O", 0.9865, 0.9818, 0.627], ["Hf", 0.3419, 0.5245, 0.6571], ["Sr", 0.7318, 0.9724, 0.9301], ["O", 0.2321, 0.3307, 0.8015], ["O", 0.7815, 0.3923, 0.7463], ["O", 0.1469, 0.0818, 0.8633], ["O", 0.5389, 0.9865, 0.9655], ["O", 0.8204, 0.1472, 0.6278], ["Hf", 0.6486, 0.0035, 0.6535], ["O", 0.0977, 0.547, 0.7943], ["O", 0.2887, 0.1319, 0.6292], ["O", 0.1988, 0.8178, 0.7832], ["O", 0.8447, 0.6715, 0.9659], ["O", 0.2101, 0.5145, 0.7425], ["Hf", 0.1288, 0.1395, 0.8254], ["O", 0.1678, 0.3436, 0.964], ["O", 0.2758, 0.9693, 0.6818], ["O", 0.4695, 0.2218, 0.7103], ["Hf", 0.1904, 0.4746, 0.8245], ["Hf", 0.1222, 0.9661, 0.6539], ["Hf", 0.8455, 0.3771, 0.9417], ["O", 0.4472, 0.8615, 0.6753], ["Hf", 0.9186, 0.5781, 0.8822], ["O", 0.3516, 0.1928, 0.8197], ["Sr", 0.2969, 0.3036, 0.9304], ["Hf", 0.2806, 0.6941, 0.7652], ["O", 0.5077, 0.4886, 0.9654], ["Hf", 0.8575, 0.5346, 0.6521], ["Hf", 0.3683, 0.001, 0.8034]]}, "definitions": "The barrier for holes is the channel's valence edge less the insulator's, and that for electrons is the insulator's conduction edge less the channel's. By our own rule, the glass's valence edge passes over one filled level for every 20 anions, which in oxides usually puts it 0.2 to 0.7 eV under the highest, and with nitrogen can put it further. Its conduction edge passes over up to as many empty levels that are spread over fewer than ten atoms.", "run_times": ["r²SCAN and HSE06 on the channel's crystal (8 atoms): 8 s on 16 vCPUs (Intel Xeon).", "melt, quench and vibrations of the glass with PET-MAD, 6 runs (98 atoms): 1,876 to 2,606 s each on 4 vCPUs (AMD EPYC).", "r²SCAN relaxation of the glass in the DFT code, 6 runs (98 atoms): 123 to 429 s each on 16 vCPUs (AMD EPYC, Intel Xeon).", "levels of the glass in the DFT code, once with HSE06 and twice with dielectric-dependent PBE0, 6 runs (98 atoms): 647 to 1,351 s each on 16 vCPUs (AMD EPYC, Intel Xeon).", "melt and quench of the insulator on the channel with PET-MAD, 10 runs (278 atoms): 771 to 1,670 s each on 16 vCPUs (AMD EPYC, Intel Xeon).", "r²SCAN relaxation of the stack in the DFT code, 10 runs (374 atoms): 268 to 513 s each on 16 vCPUs (AMD EPYC, Intel Xeon)."]}